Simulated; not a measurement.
{"formula": "SmCuSn", "space_group": "P6_3/mmc", "property": "electric field gradients and quadrupole couplings", "method": {"name": "r²SCAN", "program": "our DFT code", "known_error": "In our tests on 74 crystals, 83 quadrupole couplings of various elements lay typically 10% from the measured ones, and within 25% four times in five, though small ones can be far off."}, "notes": ["The gradients are for atoms at rest. Vzz is the tensor's principal value of largest size. A coupling is the size of eQVzz/h, for the isotope's tabulated quadrupole moment Q (Stone, IAEA, INDC(NDS)-0833, 2021).", "Spin–orbit coupling is left out, which can move the gradients at and beside Sn. In our tests it moved some heavy elements' by next to nothing, and Bi's in Bi₂Se₃ by over half.", "In our tests on five metals of lanthanides with 4f in the core, each relaxed in both codes, our DFT code's and VASP's gradients at atoms other than the lanthanide and Pt differed by up to a quarter, and small ones and their asymmetries by more.", "Any hyperfine field from the 4f moments of Sm is left out.", "The remaining notes are on the crystal's structure and ground state.", "A real form can lie above another if it is made at high pressure or temperature. DFT can also misrank two forms, as r²SCAN puts rutile above anatase, and hcp Co above bcc.", "Sm is calculated as trivalent, with its 4f electrons held in the core, so their moment and levels are left out. Its PAW file is pslibrary's, regenerated with an added f projector that was set by agreement with VASP.", "The ground state's values with spin–orbit coupling are our DFT code's without it, plus the changes that VASP finds in r²SCAN, since our DFT code can't add it with our PAW files that hold 4f electrons in the core."], "caution": "Some of these results are doubtful; see the notes after them.", "structure": {"cell": {"a": 4.498, "c": 7.825}, "sites": [["Sm", "2a", 0, 0, 0], ["Cu", "2c", "1/3", "2/3", 0.25], ["Sn", "2d", "1/3", "2/3", 0.75]], "relaxed_in": "r²SCAN", "starting_structure": "a calculated one from the Materials Project"}, "values": {"sites": {"Sm": {"Vzz_1e21_V_per_m2": null}, "Cu": {"Vzz_1e21_V_per_m2": 5.0, "asymmetry": 0.0, "Vzz_axis": "along c", "isotope": "63Cu", "quadrupole_coupling_size_MHz": 26.6, "highest_NQR_line_MHz": 13.3}, "Sn": {"Vzz_1e21_V_per_m2": 1.44, "asymmetry": 0.0}}}, "ground_state": {"method": "r²SCAN", "program": "our DFT code", "energy_above_hull_meV_per_atom": 38, "magnetic_order_without_4f_moments": "none"}, "notes_on_the_results": {"notes": ["In 10²¹ V/m², Vzz comes out as −2.59 (asymmetry 0.00) at Sm. That isn't given as a value, since the 4f electrons are frozen as a round shell, which leaves out their own gradient.", "By Löwdin's projections, Cu's d orbitals hold 9.75 electrons, and dxy + dx²−y² − (dxz + dyz)/2 − dz² is −0.06, with z along the axis of Vzz. These counts move charge from anions to cations, so they compare only between sites with like neighbours, and to about 0.03 electron. A positive imbalance makes Vzz more positive, but uneven p orbitals, which aren't counted, often outweigh it.", "At Sn, a coarser mesh of k-points may change the gradient by up to a quarter, or by 0.04 × 10²¹ V/m² where it is small.", "The remaining notes are on the crystal's structure and ground state.", "The crystal lies 38 meV per atom above another structure of this formula, one built by analogy with a form of SmAuSn, in space group F-43m."]}, "run_times": {"this_property": ["Our DFT code, r²SCAN single point with electric field gradients (6 atoms, 3,564 k-points): 11 s on 16 vCPUs (AMD EPYC).", "Our DFT code, r²SCAN single point with electric field gradients (6 atoms, 1,568 k-points): 19 s on 4 vCPUs (AMD EPYC).", "Our DFT code, r²SCAN single point (6 atoms, 847 k-points): 17 s on 4 vCPUs (AMD EPYC).", "Together these used 5.3 vCPU-minutes."]}}